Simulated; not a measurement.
{"formula": "SrCa2Pd", "space_group": "Pnma", "property": "electric field gradients and quadrupole couplings", "method": {"name": "r²SCAN", "program": "our DFT code", "known_error": "In our tests on 74 crystals, 83 quadrupole couplings of various elements lay typically 10% from the measured ones, and within 25% four times in five, though small ones can be far off."}, "notes": ["The gradients are for atoms at rest. Vzz is the tensor's principal value of largest size. A coupling is the size of eQVzz/h, for the isotope's tabulated quadrupole moment Q (Stone, IAEA, INDC(NDS)-0833, 2021).", "The gradient at Pd is what is left of large parts that cancel. In our repeats of gradients over 0.3 × 10²¹ V/m² that passed our other checks, our DFT code's and VASP's sizes differed by over a quarter at 3 of 36 sites of Pd and 12 of 55 of Pt."], "caution": "Some of these results are doubtful; see the notes after them.", "structure": {"cell": {"a": 7.901, "b": 10.145, "c": 6.754}, "sites": [["Sr", "4c", 0.0407, 0.25, 0.1381], ["Ca", "8d", 0.1684, 0.0699, 0.6623], ["Pd", "4c", 0.3828, 0.25, 0.9264]], "relaxed_in": "r²SCAN", "starting_structure": "a calculated one from the Alexandria database"}, "values": {"sites": {"Sr": {"Vzz_1e21_V_per_m2": -4.32, "asymmetry": 0.55, "isotope": "87Sr", "quadrupole_coupling_size_MHz": 31.9, "highest_NQR_line_MHz": 5.18}, "Ca": {"Vzz_1e21_V_per_m2": 1.84, "asymmetry": 0.57, "Vzz_axis": "at 83° to its shortest bond (to Pd)", "isotope": "43Ca", "quadrupole_coupling_size_MHz": 1.82, "highest_NQR_line_MHz": 0.376}, "Pd": {"Vzz_1e21_V_per_m2": 6.02, "asymmetry": 0.35, "isotope": "105Pd", "quadrupole_coupling_size_MHz": 96.0, "highest_NQR_line_MHz": 28.2}}}, "ground_state": {"method": "r²SCAN", "program": "our DFT code", "energy_above_hull_meV_per_atom": 26, "magnetic_order": "none"}, "notes_on_the_results": {"notes": ["At Sr and Pd, a coarser mesh of k-points may change the gradient by up to a quarter, or by 0.04 × 10²¹ V/m² where it is small."]}, "run_times": {"this_property": ["Our DFT code, r²SCAN single point with electric field gradients, 2 runs (16 atoms): 7 s (180 k-points) and 40 s (336 k-points) on 16 vCPUs."]}}